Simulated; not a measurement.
{"material": "amorphous Ga₂O₃", "defect": "La in place of Ga", "method": "These results are calculated by density functional theory, in the hybrid HSE06 unless a key names another functional. The film is modelled by 6 periodic cells, with no surface, which were chosen from 8 for a low energy and a wide gap. First the learned potential PET-MAD-S 1.6 quenched them from the melt at about 50 K/ps, with springs to keep hot anions from pairing. r²SCAN then aged each by keeping whichever of over 100 local disturbances lowered it, and r²SCAN+rVV10 relaxed it to zero stress. Plain r²SCAN then relaxed its atoms once more. Each site is a random Ga atom of a cell. The film only relaxes about the defect, and isn't melted or annealed with it, so an impurity that was there during growth may be bonded otherwise. Our plane-wave PAW DFT code relaxed each charge at fixed volume and spin, first in r²SCAN (500 eV) from distorted starts and from the neighbouring charges' structures, and then in HSE06 (450 eV) from the best of those, at the k-point (¼, ¼, ¼), with Γ too for the band edges. Spin–orbit coupling and zero-point motion are left out. Charged cells have Kumagai and Oba's correction, and vertical levels that of Gake et al., both in our own code, with the film's dielectric constants from perturbation theory in r²SCAN, at Γ in one to three of its cells.", "known_error": "In our tests, mostly on vacancies, H and main-group guests in oxides and nitrides, a site's thermodynamic level in HSE06 moved by 0.05 eV in VASP at the same structures (root mean square), by 0.2 in a cell four times as large, and by 0.2 with 60% more starts, which moved a mean of six sites by 0.1. Most hardly moved, and a few by 1 eV or more. Those starts moved HSE06's vertical levels by 0.4 eV, and formation energies in both HSE06 and r²SCAN by 0.2, apart from two sites in Si₃N₄. Where we compared them, HSE06's gaps of such cells lay from about 1.5 eV under measured ones (SiO₂ and AlN) to about 1 over (Nb₂O₅), so whether a level near an edge is in a real film's gap isn't settled.", "check_against_measurements": "In HSE06, eleven vertical levels in amorphous oxides were 0.9 eV from measured absorption, photoemission and detrapping energies (root mean square), which misses our bar of 0.6, though an absorption also has the attraction that these leave out. The error in a change was 1.2 eV, against 2.1 for predicting none. HSE06's thermodynamic levels in two silicate glasses failed against redox potentials in melts: under 80% of pairs were in order, and changes were worse than predicting none. A melt compensates each charge and these cells don't, and the errors follow the defect's charge, by about 1 eV for each unit.", "definitions": "A level is the Fermi level at which two relaxed charges are equal in energy, whatever barrier lies between them. A vertical level keeps the atoms of its first charge, and has no attraction between electron and hole. Each method's edges are its own highest filled and lowest empty levels of the same cell with nothing added. They can be tail states, and they and the film's own traps can lie on the miscoordinated atoms that a fast quench leaves. U is the level at which a charge gains an electron less that at which it loses one. It is given only at sites where every carrier is on or beside the defect, and the spin on the La changes in both steps with no bond between anions made or broken, so its mean needn't be the difference of the mean levels. A carrier counts as spread if under about half of it lies in a sphere of 15 atoms' volume. So small a cell can't hold a shallow, hydrogen-like state. A state with no unpaired electron is spin-restricted. Each method has its own state of each charge, which is the lowest that it found, except that one with a spread carrier has to be 0.7 eV lower to count, and one with a carrier trapped elsewhere 0.5 eV. Charges that weren't tried can be lower, as the film itself can trap further carriers. A bond is any contact within 0.45 Å of the covalent radii's sum that no third atom bridges at over 80°. Formation energies have the Fermi level at the method's own valence edge, and exchange atoms with double hcp La and α-Ga. They leave out what the glass itself gained, where undoing the defect shows a gain. If the La held all the change, its formal valence would be the charge plus 3. An atom's spin or share is that in its Voronoi cell.", "charges_tried": ["+1", "0", "−1"], "site": "6 of 6", "place_angstrom": [5.37, 4.88, 6.39], "bonds_of_the_Ga_that_was_there_in_r2scan": "O at 1.81, O at 1.83, O at 1.85, O at 1.89 Å", "the_host_cells_atoms_by_number_of_bonds_in_r2scan": {"Ga": {"4": 22, "5": 18, "6": 2}, "O": {"2": 3, "3": 56, "4": 4}}, "structure_before_relaxing_made_from_the_r2scan_host": {"lattice_angstrom": [[10.767, -0.296, 0.068], [-0.297, 10.896, -0.041], [0.068, -0.041, 10.843]], "positions_angstrom": {"Ga1": [1.14, 9.29, 4.59], "Ga2": [8.13, 7.17, 9.25], "Ga3": [4.79, 4.86, 0.23], "Ga4": [2.76, 0.01, 2.78], "Ga5": [1.93, 0.48, 8.75], "Ga6": [10.46, 2.01, 8.88], "Ga7": [9.62, 10.47, 2.36], "Ga8": [2.63, 6.65, 9.75], "Ga9": [4.43, 1.13, 6.6], "Ga10": [5.37, 4.27, 3.19], "Ga11": [-0.05, 8.77, 7.74], "Ga12": [1.69, 6.55, 6.71], "Ga13": [8.33, 4.07, 7.97], "Ga14": [5.57, 1.28, 2.25], "Ga15": [6.08, 7.31, 3.98], "Ga16": [6.95, 11.04, 4.67], "Ga17": [4.02, 10.32, 0.0], "Ga18": [9.45, 6.31, 5.85], "Ga19": [8.25, 4.19, 0.0], "Ga20": [6.28, 8.05, 6.69], "Ga21": [5.65, 3.15, 8.64], "Ga22": [2.65, 7.14, 3.75], "Ga23": [8.39, 2.48, 2.87], "Ga24": [3.41, 2.12, 11.18], "Ga25": [9.33, 2.96, 5.45], "Ga26": [10.01, 5.32, 2.82], "Ga27": [4.48, 9.49, 4.92], "Ga28": [5.53, 7.92, 10.11], "Ga29": [7.33, 6.42, 1.52], "Ga30": [8.85, 9.33, 5.57], "Ga31": [0.51, 1.8, 3.92], "Ga32": [7.67, 0.89, 7.79], "Ga33": [1.18, 8.7, 1.13], "Ga34": [2.63, 3.78, 7.97], "Ga35": [0.85, 4.3, 10.81], "Ga36": [6.8, 9.46, 1.71], "Ga37": [7.45, 1.35, 10.71], "Ga38": [3.2, 9.1, 7.88], "Ga39": [9.34, 10.01, 10.29], "Ga40": [2.76, 3.79, 5.13], "Ga41": [2.18, 4.18, 2.38], "O42": [0.66, 10.89, 3.37], "O43": [6.39, 8.95, 4.95], "O44": [4.17, 9.08, 9.45], "O45": [4.62, 4.16, 4.86], "O46": [1.85, 3.05, 0.83], "O47": [8.11, 0.2, 9.44], "O48": [8.92, 5.49, 1.32], "O49": [6.5, -0.11, 2.95], "O50": [2.04, 2.83, 3.69], "O51": [9.03, 2.27, 7.66], "O52": [2.38, 5.37, 3.85], "O53": [0.07, 2.28, 5.57], "O54": [6.5, 7.65, 8.47], "O55": [3.31, 2.58, 6.48], "O56": [-0.04, 7.01, 7.15], "O57": [5.67, 0.92, 0.41], "O58": [4.03, 4.42, 1.88], "O59": [1.33, 8.23, 2.96], "O60": [5.92, 6.48, 5.75], "O61": [3.74, 1.43, 2.11], "O62": [6.7, 3.9, 7.17], "O63": [8.67, 10.06, 3.92], "O64": [8.17, 10.5, 0.97], "O65": [7.73, 10.59, 6.42], "O66": [5.39, 0.42, 5.21], "O67": [0.04, 0.58, 9.38], "O68": [8.01, 1.86, 4.66], "O69": [8.22, 2.55, 1.02], "O70": [10.43, 9.47, 0.98], "O71": [10.1, 3.4, 10.07], "O72": [6.35, 2.79, 2.83], "O73": [1.39, 9.46, 8.58], "O74": [2.65, 9.86, 1.26], "O75": [4.5, 3.23, 10.19], "O76": [6.45, 5.7, 3.11], "O77": [9.35, 8.56, 9.07], "O78": [8.32, 7.74, 6.36], "O79": [4.35, 6.46, 10.46], "O80": [1.32, 7.36, -0.02], "O81": [1.92, 4.76, 6.51], "O82": [9.19, 4.58, 6.39], "O83": [7.26, 7.95, 2.61], "O84": [0.71, 5.12, 1.68], "O85": [3.22, 0.03, 7.41], "O86": [4.56, 8.86, 6.66], "O87": [2.82, 10.2, 4.4], "O88": [4.4, 4.49, 7.96], "O89": [2.01, 4.9, 9.48], "O90": [1.53, 2.37, 8.52], "O91": [10.02, 1.42, 2.63], "O92": [5.3, 9.14, 0.75], "O93": [4.32, 7.93, 3.7], "O94": [5.84, 1.42, 7.87], "O95": [7.25, 7.6, 0.01], "O96": [9.37, 3.82, 3.69], "O97": [3.19, 0.66, 10.14], "O98": [7.31, 2.98, 9.57], "O99": [10.65, 9.31, 6.05], "O100": [2.78, 7.21, 8.01], "O101": [6.56, 5.01, 0.49], "O102": [8.53, 5.39, 9.23], "O103": [2.04, 7.79, 5.41], "O104": [9.96, 6.56, 4.15], "La105": [5.37, 4.88, 6.39]}}, "gap_in_hse06_ev": 3.7, "gap_in_r2scan_ev": 2.48, "levels": [{"charges": "+1/0", "above_valence_edge_in_hse06_ev": 1.1, "below_conduction_edge_in_hse06_ev": 2.59, "above_valence_edge_in_r2scan_ev": 0.33, "notes_on_hse06": ["Here a carrier lies mainly on the film's atoms beyond the defect's first neighbours at charge +1, in a trap that the film has anyway or that the defect made."]}, {"charges": "0/−1", "above_valence_edge_in_hse06_ev": null, "below_conduction_edge_in_hse06_ev": null, "notes_on_hse06": ["Here there is no value, as a carrier is spread over the cell at charge −1."]}], "gained_by_the_glass_itself_in_r2scan_ev": 0.01, "states_in_hse06": [{"charge": "+1", "unpaired_electrons": 1, "carriers": "some trapped elsewhere in the film", "lowest_of_the_charges_tried_at_fermi_levels": "below 1.10 eV", "formation_energy_in_r2scan_ev": -4.13, "correction_included_in_hse06_ev": 0.38, "bonds_of_the_added_La": "O at 2.25, O at 2.35, O at 2.38, O at 2.55, O at 2.65, O at 2.71, O at 2.75 Å", "atoms_with_most_spin": [{"atom": "O55", "spin": 0.66, "from_the_added_atom_angstrom": 3.9, "bonds": "Ga at 1.85, Ga at 1.92 Å"}, {"atom": "O88", "spin": 0.34, "from_the_added_atom_angstrom": 2.5, "bonds": "Ga at 1.81, Ga at 1.95, La at 2.55 Å"}], "other_minima": [{"uncorrected_energy_over_this_in_hse06_ev": 0.86, "unpaired_electrons": 1, "carriers": "on or beside the defect"}], "unpaired_electrons_tried_in_either_method": [1], "starts": {"HSE06": 3, "r²SCAN": 12}, "largest_force_ev_per_angstrom": 0.017, "relaxed_positions_of_atoms_that_moved_over_0.15_angstrom": {"Ga5": [1.9, 0.34, 8.68], "Ga6": [10.35, 1.89, 8.98], "Ga10": [5.35, 4.41, 3.31], "Ga11": [-0.31, 8.73, 7.56], "Ga12": [1.55, 6.55, 6.64], "Ga15": [6.36, 7.39, 3.97], "Ga18": [9.1, 6.4, 5.85], "Ga20": [6.88, 8.37, 6.62], "Ga21": [5.6, 3.08, 8.8], "Ga30": [9.51, 10.72, 5.55], "Ga31": [0.53, 1.92, 3.73], "Ga34": [2.25, 3.78, 8.07], "Ga35": [0.73, 4.3, 10.9], "Ga40": [2.84, 3.99, 5.08], "O43": [6.48, 9.1, 4.92], "O45": [4.58, 4.61, 4.95], "O50": [1.99, 2.99, 3.73], "O52": [2.26, 5.48, 3.89], "O53": [-0.21, 1.86, 5.42], "O55": [3.31, 2.47, 6.16], "O58": [4.0, 4.63, 1.98], "O60": [6.82, 6.66, 5.65], "O62": [6.46, 4.45, 7.84], "O63": [8.76, 10.25, 3.94], "O65": [7.87, 10.7, 6.46], "O69": [8.03, 2.51, 1.14], "O71": [10.04, 3.22, 10.22], "O72": [6.24, 2.87, 2.96], "O73": [1.33, 9.35, 8.31], "O75": [4.52, 3.25, 10.34], "O77": [9.44, 8.44, 9.24], "O78": [8.69, 7.99, 6.78], "O79": [4.38, 6.35, 10.2], "O82": [8.93, 4.57, 6.38], "O83": [7.37, 8.04, 2.52], "O86": [4.66, 8.6, 6.65], "O88": [4.04, 3.7, 7.8], "O89": [1.81, 4.92, 9.5], "O90": [1.35, 2.24, 8.31], "O93": [4.47, 7.83, 3.85], "O96": [9.52, 3.69, 3.78], "O98": [7.34, 2.83, 9.62], "O99": [10.81, 9.54, 6.02], "O100": [2.84, 7.02, 7.93], "O102": [8.69, 5.35, 9.34], "O104": [9.77, 6.54, 4.18], "La105": [5.0, 5.88, 6.91]}}, {"charge": "0", "unpaired_electrons": 0, "lowest_of_the_charges_tried_at_fermi_levels": "above 1.10 eV", "formation_energy_in_r2scan_ev": -3.81, "bonds_of_the_added_La": "O at 2.27, O at 2.33, O at 2.40, O at 2.42, O at 2.69, O at 2.69, O at 2.75 Å", "unpaired_electrons_tried_in_either_method": [0], "starts": {"HSE06": 1, "r²SCAN": 8}, "largest_force_ev_per_angstrom": 0.009, "relaxed_positions_of_atoms_that_moved_over_0.15_angstrom": {"Ga5": [1.91, 0.34, 8.7], "Ga6": [10.39, 1.92, 8.99], "Ga10": [5.35, 4.41, 3.31], "Ga11": [-0.3, 8.75, 7.57], "Ga15": [6.37, 7.41, 3.97], "Ga18": [9.08, 6.45, 5.81], "Ga20": [6.87, 8.37, 6.64], "Ga21": [5.62, 3.18, 8.79], "Ga30": [9.5, 10.73, 5.56], "Ga31": [0.55, 1.9, 3.72], "Ga32": [7.63, 1.04, 7.84], "Ga34": [2.44, 3.65, 7.92], "O43": [6.48, 9.12, 4.93], "O45": [4.59, 4.55, 4.95], "O50": [1.99, 2.98, 3.71], "O53": [-0.21, 1.87, 5.41], "O55": [3.2, 2.53, 6.32], "O58": [4.0, 4.65, 1.98], "O60": [6.92, 6.68, 5.64], "O62": [6.56, 4.41, 7.7], "O63": [8.75, 10.26, 3.96], "O65": [7.85, 10.78, 6.46], "O69": [8.02, 2.51, 1.12], "O71": [10.04, 3.22, 10.24], "O72": [6.24, 2.88, 2.94], "O73": [1.33, 9.36, 8.34], "O75": [4.66, 3.13, 10.49], "O77": [9.44, 8.44, 9.24], "O78": [8.7, 8.07, 6.76], "O79": [4.35, 6.37, 10.29], "O82": [9.04, 4.6, 6.34], "O83": [7.37, 8.05, 2.53], "O86": [4.69, 8.6, 6.68], "O88": [4.14, 4.18, 8.23], "O89": [1.77, 4.88, 9.44], "O90": [1.4, 2.23, 8.39], "O93": [4.48, 7.82, 3.9], "O94": [5.85, 1.6, 7.79], "O96": [9.54, 3.7, 3.74], "O99": [10.83, 9.57, 6.03], "O100": [2.84, 7.06, 7.95], "O102": [8.71, 5.35, 9.33], "O104": [9.76, 6.56, 4.15], "La105": [5.02, 5.87, 6.9]}}, {"charge": "−1", "unpaired_electrons": 1, "carriers": "some spread over the cell", "bonds_of_the_added_La": "O at 2.27, O at 2.33, O at 2.40, O at 2.41, O at 2.67, O at 2.68, O at 2.74 Å", "atoms_with_most_spin": [{"atom": "Ga6", "spin": 0.03, "from_the_added_atom_angstrom": 6.9, "bonds": "O at 1.85, O at 1.85, O at 1.86, O at 1.95 Å"}], "unpaired_electrons_tried_in_either_method": [1], "starts": {"HSE06": 2, "r²SCAN": 8}, "largest_force_ev_per_angstrom": 0.044, "relaxed_positions_of_atoms_that_moved_over_0.15_angstrom": {"Ga5": [1.91, 0.34, 8.7], "Ga6": [10.38, 1.91, 8.98], "Ga10": [5.34, 4.42, 3.31], "Ga11": [-0.29, 8.76, 7.58], "Ga15": [6.37, 7.41, 3.97], "Ga18": [9.09, 6.46, 5.81], "Ga20": [6.89, 8.41, 6.64], "Ga21": [5.62, 3.19, 8.79], "Ga30": [9.5, 10.72, 5.59], "Ga31": [0.56, 1.9, 3.72], "Ga32": [7.62, 1.04, 7.84], "Ga34": [2.44, 3.65, 7.92], "O43": [6.47, 9.13, 4.92], "O45": [4.59, 4.57, 4.96], "O50": [2.0, 2.97, 3.7], "O53": [-0.21, 1.87, 5.41], "O55": [3.2, 2.53, 6.32], "O58": [4.0, 4.66, 1.98], "O60": [6.92, 6.7, 5.64], "O62": [6.56, 4.42, 7.7], "O63": [8.76, 10.26, 3.97], "O65": [7.83, 10.76, 6.47], "O69": [8.02, 2.52, 1.13], "O71": [10.03, 3.22, 10.24], "O72": [6.23, 2.89, 2.95], "O73": [1.34, 9.36, 8.36], "O75": [4.66, 3.14, 10.49], "O77": [9.44, 8.44, 9.25], "O78": [8.71, 8.08, 6.76], "O79": [4.36, 6.38, 10.29], "O82": [9.04, 4.61, 6.34], "O83": [7.38, 8.06, 2.53], "O86": [4.69, 8.61, 6.67], "O88": [4.13, 4.19, 8.22], "O89": [1.76, 4.88, 9.43], "O90": [1.4, 2.23, 8.4], "O93": [4.48, 7.82, 3.9], "O94": [5.84, 1.61, 7.79], "O96": [9.54, 3.71, 3.74], "O99": [10.85, 9.57, 6.04], "O100": [2.85, 7.06, 7.95], "O102": [8.71, 5.35, 9.34], "O104": [9.77, 6.58, 4.15], "La105": [5.03, 5.9, 6.91]}}]}